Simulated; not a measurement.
{"formula": "Co5Pt7", "space_group": "Cm", "property": "surface energy and work function", "of": {"face": "(3 1 1)", "terminations": ["Co5Pt7, with Co5Pt7 at 2.20 Å beneath it as cut", "Co5Pt7, with Co5Pt7 at 2.20 Å beneath it as cut"]}, "method": {"name": "r²SCAN on a slab", "program": "dft", "known_error": "In our r²SCAN tests on four faces of Fe and Ni, work functions were 0.25 to 1.0 eV too low, and Fe's mean surface energy matched measurement; other magnets' are untested."}, "notes": ["The slab was started in the crystal's magnetic order, and no other was tried at the face.", "The surface stress is rough: in our test on one face of a metal, it went from 0.8 to 1.9 N/m with the mesh and the thickness.", "The moments are sizes, for each element's outermost atoms, however deep those lie. Each is within a sphere whose radius is about 0.4 of its atom's shortest bond, so a change in that bond at the face changes the value by that alone.", "The slab's two sides end in the same planes, but their atoms may lie differently, so its energy and stress are their means, and any pair of numbers has one for each.", "The slab is bare and stoichiometric. A learned potential (PET-OMat) chose its cut and starting positions, from which r²SCAN relaxed it, with its middle held. A reconstruction may have been missed, and no other thickness was tried.", "The values leave out spin–orbit coupling.", "The remaining notes are on the crystal's structure and ground state.", "r²SCAN puts the magnetic metals Cr, Fe and Co too low in energy beside many of their compounds, so one that has been made can seem unstable, most of all where that element is among its competing phases.", "r²SCAN can give a metal moments that are too large, or that the real one lacks, and can choose the wrong order."], "values": {"mean_surface_energy_J_per_m2": 1.76, "work_function_eV": [5.21, 5.2], "mean_tensile_surface_stress_averaged_over_directions_N_per_m": 3.0, "outer_atoms_move_out_from_slab_middle_A": [{"Pt": 0.01, "Co": -0.15}, {"Pt": {"least": -0.05, "greatest": 0.07}, "Co": -0.11}], "moment_within_spheres_of_topmost_atoms_μB": [{"Pt": 0.26, "Co": 2.24}, {"Pt": 0.29, "Co": 2.26}], "their_moment_within_spheres_in_the_crystal_μB": [{"Pt": 0.35, "Co": 2.17}, {"Pt": 0.33, "Co": 2.2}]}, "structure": {"cell": {"a": 11.295, "b": 3.819, "c": 8.528, "beta": 116.19}, "sites": [["Co", "2a", 0, 0, 0], ["Co", "2a", 0.0718, 0, 0.7607], ["Co", "2a", 0.1746, 0, 0.5193], ["Co", "2a", 0.4141, 0, 0.7548], ["Co", "2a", 0.8354, 0, 0.517], ["Pt", "2a", 0.2523, 0, 0.2719], ["Pt", "2a", 0.3373, 0, 0.0049], ["Pt", "2a", 0.504, 0, 0.5255], ["Pt", "2a", 0.5885, 0, 0.2692], ["Pt", "2a", 0.6544, 0, -0.004], ["Pt", "2a", 0.7564, 0, 0.7538], ["Pt", "2a", 0.9193, 0, 0.2638]], "relaxed_in": "r²SCAN", "starting_structure": "a calculated one from the Alexandria database", "slab": {"atoms": 60, "thickness_A": 11.0, "surface_cell": {"a": 8.04, "b": 9.34, "gamma": 90.5}}}, "ground_state": {"method": "r²SCAN", "program": "dft", "energy_above_hull_meV_per_atom": 44, "magnetic_order": "ferromagnetic"}, "notes_on_the_results": {"notes": ["The cut breaks 23.9 Co–Pt (2.58 to 2.85 Å), 16.0 Pt–Pt (2.65 to 2.85 Å) and 8.0 Co–Co (2.56 to 2.68 Å) bonds per nm², for the two new faces together."]}, "run_times": {"this_property": ["The learned potential PET-OMat, first guess at the structure, which DFT may not use (12 atoms): 8 s on 4 vCPUs (Intel Xeon).", "The learned potential PET-OMat, screening and relaxations of candidate slabs, 3 runs (at most 96 atoms): from 49 s (1 face) to 3.0 min (16 faces) on 16 vCPUs, summing to 5.1 min.", "r²SCAN relaxation in a fixed cell, 2 runs (spin-polarised, cell with vacuum): 3.2 min (24 atoms, 100 k-points, 5 steps) and 11 min (60 atoms, 20 k-points, 6 steps) on 16 vCPUs (AMD EPYC).", "r²SCAN single point, 5 runs (spin-polarised): from 3.8 min to 18 min (both of those: 12 atoms, 1,260 k-points) on 16 vCPUs, summing to 48 min.", "r²SCAN relaxation in a fixed cell (60 atoms, 20 k-points, spin-polarised, cell with vacuum, 5 steps): 13 min on 16 vCPUs (AMD EPYC).", "r²SCAN single point (60 atoms, 42 k-points, spin-polarised, cell with vacuum): 10 min on 16 vCPUs (AMD EPYC).", "Together these used 24 vCPU-hours.", "These runs were for 3 cuts of its faces together."]}}